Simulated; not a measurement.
{"formula": "Ca3ZrSi2O9", "space_group": "P2_1/c", "property": "point defect", "of": {"defect": "Si on Zr's site"}, "method": {"name": "DD-RSH-CAM supercell at one k-point, with the atoms held where r²SCAN left them after a search in PBEsol, and corrected for its size", "program": "VASP 6.6.1, with our DFT code for the band gap and the permittivities, and pydefect 0.10.1 for the correction"}, "notes": ["Charges from +4 to −2 were calculated, in a supercell of 120 atoms whose images lie 12.6 Å apart. There, at one mean-value k-point, away from Γ, VASP relaxed 23 defect structures with PBEsol, and then, with r²SCAN, the best at each charge that the defect held. A relaxation stops, often at its first step in the second functional, once it is predicted to gain under 4 meV more in the first or 8 meV in the second, and that gain is counted. One that runs out of steps may have up to 50 meV left. The size correction (after Kumagai and Oba) uses a static permittivity of 10.1 to 12.6 by axis.", "VASP then ran DD-RSH-CAM on six of the defect's structures and on the perfect cell, with the atoms held. Those are the states that were stable in r²SCAN or might become so, and the hybrid hasn't tested any other charge. The valence-band top is the perfect cell's highest level, moved by r²SCAN's step from its k-point to the true top, and the gap of 8.4 eV is DD-RSH-CAM's by our DFT code. DD-RSH-CAM's share of exact exchange falls from 100% at short range to 32% at long range, which is the inverse of the crystal's electronic permittivity, and is half way between at 0.3 Å. Where a band edge is made of d levels whose shell isn't full, DD-RSH-CAM's gap can be far too wide: by 1 to 3 eV in the monoxides from MnO to NiO (Liu et al., 2020, J. Phys.: Condens. Matter 32, 015502). In our tests it is 0.7 eV too wide in TiO₂, whose shell is empty, and in LiCoO₂, whose cobalt has no moment, it is 6.5 eV where HSE06 gives 4.2.", "An electron that might trap itself beside it wasn't sought. This Si has no valence electron left to give once the defect's charge is 0, so at +2 the further holes are on the host's atoms. Only the nearest neighbours are listed, so longer bonds may be left out.", "The remaining notes are on the crystal's structure and ground state.", "The gap in r²SCAN is typically 20 to 30% too narrow, by our tests."], "caution": "Some of these results are doubtful; see the notes after them.", "structure": {"cell": {"a": 7.374, "b": 10.181, "c": 10.425, "beta": 91.09}, "sites": [["Ca", "4e", 0.1183, 0.1721, 0.0883], ["Ca", "4e", 0.3646, 0.0788, 0.3871], ["Ca", "4e", 0.3732, 0.6955, 0.4003], ["Zr", "4e", 0.1228, 0.5643, 0.1149], ["Si", "4e", 0.1674, 0.6234, 0.6833], ["Si", "4e", 0.4017, 0.1352, 0.809], ["O", "4e", 0.0856, 0.0047, 0.2532], ["O", "4e", 0.095, 0.111, 0.511], ["O", "4e", 0.1063, 0.7363, 0.2436], ["O", "4e", 0.1418, 0.6191, 0.5308], ["O", "4e", 0.3061, 0.5002, 0.2631], ["O", "4e", 0.3425, 0.6083, 0.0154], ["O", "4e", 0.3557, 0.235, 0.2246], ["O", "4e", 0.3792, 0.1679, 0.9585], ["O", "4e", 0.3834, 0.6063, 0.7265]], "relaxed_in": "r²SCAN", "starting_structure": "a measured one from the Crystallography Open Database"}, "values": {"host_band_gap_eV": 8.35, "stable_charges": null, "transition_levels": [{"charges": "+3/+2", "above_valence_band_eV": null, "below_conduction_band_eV": null}, {"charges": "+2/+1", "above_valence_band_eV": null, "below_conduction_band_eV": null}, {"charges": "+1/0", "above_valence_band_eV": null, "below_conduction_band_eV": null}, {"charges": "0/-1", "above_valence_band_eV": null, "below_conduction_band_eV": null}, {"charges": "-1/-2", "above_valence_band_eV": null, "below_conduction_band_eV": null}]}, "ground_state": {"method": "r²SCAN", "program": "our DFT code", "energy_above_hull_meV_per_atom": 0, "magnetic_order": "none"}, "notes_on_the_results": {"notes": ["The study in r²SCAN has these doubts. At a charge of +1, but for the move of the valence-band top to HSE06's, holes are bound hardly more deeply than in the perfect crystal, if at all, and may lie on the host. So that charge isn't counted. At a charge of −1, but for the move of the conduction-band bottom to HSE06's, electrons are bound hardly more deeply than in the perfect crystal, if at all, and may lie on the host. So that charge isn't counted. Whether a charge more positive than 0 is stable isn't known, since that turns on an energy that this method can't give. Whether a charge more negative than 0 is stable isn't known, since that turns on an energy that this method can't give. The hybrid ran only on its structures, so a level beside a charge of +1 and −1 isn't settled here either.", "As the Fermi level rises through the gap, the defect's charge seems to go from +3 to +2, then +1, then 0, then −1, then −2. (+3/+2) isn't settled, and came out 1.57 eV above the valence-band top and 6.78 eV below the conduction-band bottom. (+2/+1) isn't settled, and came out 2.08 eV above the valence-band top and 6.27 eV below the conduction-band bottom. (+1/0) isn't settled, and came out 2.92 eV above the valence-band top and 5.43 eV below the conduction-band bottom. (0/−1) isn't settled, and came out 6.93 eV above the valence-band top and 1.43 eV below the conduction-band bottom. (−1/−2) isn't settled, and came out 7.14 eV above the valence-band top and 1.21 eV below the conduction-band bottom.", "Counting from the valence-band top, the study from r²SCAN's energies, in HSE06's gap of 6.3 eV, has (+3/+2) at 0.40 eV; (+2/+1) at 0.50 eV; (+1/0) at 1.28 eV; (0/−1) at 5.52 eV; (−1/−2) at 5.87 eV. That puts (+3/+2) 5.93 eV, (+2/+1) 5.83 eV, (+1/0) 5.05 eV, (0/−1) 0.81 eV and (−1/−2) 0.46 eV below HSE06's conduction-band bottom. Not all of that study's levels are settled.", "At a charge of 0, it has 6 O at 1.73 to 1.95 Å, where Zr had 6 O at 1.99 to 2.21 Å. At a charge of −1, with one unpaired electron and 87% of the atoms' spin on one Zr, it has 6 O at 1.75 to 1.99 Å, where Zr had 6 O at 1.99 to 2.21 Å. At a charge of +1, with one unpaired electron and 83% of the atoms' spin on one O, it has 6 O at 1.77 to 1.93 Å, where Zr had 6 O at 1.99 to 2.21 Å, and lies 0.3 Å off the site. At a charge of −2, it has 3 O at 1.75 to 1.87 Å, where Zr had 6 O at 1.99 to 2.21 Å (of which 3 O are now 2.81 to 2.92 Å away), and lies 0.5 Å off the site. At a charge of +2, it has 6 O at 1.69 to 1.94 Å, where Zr had 6 O at 1.99 to 2.21 Å, and lies 0.4 Å off the site, and one O atom has moved 0.9 Å towards the defect's site, and two O have formed a bond of 1.55 Å.", "At a charge of +3, DD-RSH-CAM leaves a force of 2.9 eV/Å, net of any in the perfect cell, on an atom, so that state might gain up to some tenths of an eV by relaxing."], "on_the_method": {"known_error": "This sort of defect wasn't checked systematically, but donors' levels deeper than 0.1 eV were 0.4 eV from measured ones on average, and anion vacancies' 0.2 eV."}}, "run_times": {"this_property": ["Our DFT code, r²SCAN DFPT permittivity and Born charges with their ground state (60 atoms, 12 k-points, further k-points of its own for the field's response): 42 s on 16 vCPUs (AMD EPYC).", "Our DFT code, RPA@r²SCAN dielectric matrix at one q-point with its ground state (60 atoms, 2 k-points, 3,264 empty bands, 100 eV screening cutoff): 8.1 min on 16 vCPUs (AMD EPYC).", "Our DFT code, DD-RSH-CAM single point (60 atoms, 12 k-points): 5.3 min on 32 vCPUs (AMD EPYC).", "Our DFT code, DD-RSH-CAM's screened stand-in single point with band energies (60 atoms, 12 k-points, bands at 4 k-points): 7.5 min on 32 vCPUs (AMD EPYC).", "Our DFT code, r²SCAN single point (60 atoms, 12 k-points): 11 s on 16 vCPUs (AMD EPYC).", "Our DFT code, HSE06 single point with band energies (60 atoms, 12 k-points, bands at 4 k-points): 5.7 min on 32 vCPUs (AMD EPYC).", "Our DFT code, r²SCAN single point with band energies (60 atoms, 36 k-points, bands at 4 k-points): 20 s on 16 vCPUs (AMD EPYC).", "Our DFT code, r²SCAN DFPT Γ-point phonons, permittivity and Born charges with their ground state (60 atoms, 12 k-points, further k-points of its own for the field's response): 5.7 min on 16 vCPUs (AMD EPYC).", "pydefect, finite-size charge corrections, 30 runs: 2 to 5 s each on 4 vCPUs, summing to 85 s.", "Its runs, timed or not, include those on the perfect crystal, and the semilocal search for the defect's structures."]}}